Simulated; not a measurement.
{"formula": "Rb3AuBi2", "space_group": "C2/c", "property": "orbital make-up of the electronic states", "method": {"name": "r²SCAN+rVV10, with Löwdin's projections of the states", "program": "our DFT code", "known_error": "In our tests on 61 crystals, our DFT code and VASP agreed within 0.05 eV on a centre and 1 point on a share nine times in ten, but another choice of orbitals often changes a share by 10 to 60% of itself, and typically moves a centre by 0.1 eV, or by 0.3 for an early metal's d and 0.7 for a metal's p."}, "notes": ["Our DFT code projects the states on free atoms' orbitals, made orthogonal by Löwdin's method, and our own script averages over energy, so counts and shares are approximate.", "A shell's centre is the mean energy of the middle 80% of its filled states, over all its element's atoms, and its marks are the means around their 10% and 90% points. Its count includes its share of the bonds, so a formally empty shell has one too.", "Energies are from the valence-band top, and states are counted down to −12 eV, or −17 for Rb 4p, Bi 6s and Bi 6p. A shell may have gaps between its marks, so its centre is a mean and needn't be a level. Weight in a distant band can pull a mark far out, and the centre too.", "The shares of the highest filled and the lowest empty state are means over any states that are degenerate with them. Those within 0.3 eV can differ, since a flatter band nearby can outweigh that state.", "These states are calculated without spin–orbit coupling, which would split Au 5d, Bi 6p and Rb 4p.", "The remaining notes are on the crystal's structure and ground state.", "With spin–orbit coupling a gap in r²SCAN+rVV10 is usually too narrow, so it needn't be nearer the real one than the gap without."], "caution": "Some of these results are doubtful; see the notes after them.", "structure": {"cell": {"a": 11.926, "b": 7.205, "c": 12.057, "beta": 114.98}, "sites": [["Rb", "4e", 0, 0.1932, 0.25], ["Rb", "8f", 0.1981, 0.0926, 0.0735], ["Au", "4e", 0, 0.6745, 0.25], ["Bi", "8f", 0.1031, 0.3745, 0.5871]], "relaxed_in": "r²SCAN+rVV10", "starting_structure": "a calculated one from the Alexandria database"}, "values": {"filled_shells": {"Rb 4p": {"electrons_per_atom": 6.0, "centre_eV": -12.64, "lower_mark_eV": -13.0, "upper_mark_eV": -12.4}, "Au 5d": {"electrons_per_atom": 9.8, "centre_eV": -4.17, "lower_mark_eV": -4.6, "upper_mark_eV": -3.7}, "Bi 6s": {"electrons_per_atom": 1.8, "centre_eV": -10.44, "lower_mark_eV": -11.4, "upper_mark_eV": -8.3}, "Bi 6p": {"electrons_per_atom": 4.0, "centre_eV": -1.71, "lower_mark_eV": -4.4, "upper_mark_eV": -0.4}}, "shares_within_0.3_eV_of_the_valence_band_top_percent": {"Bi 6p": 86, "Au 5d": 4, "Bi 6s": 1, "the rest": 10}, "shares_within_0.3_eV_of_the_conduction_band_bottom_percent": {"Bi 6p": 41, "Bi 6s": 9, "Au 5d": 3, "the rest": 46}, "shares_of_the_highest_filled_state_percent": {"Bi 6p": 90, "Au 5d": 4, "the rest": 6}, "shares_of_the_lowest_empty_state_percent": {"Bi 6p": 42, "Bi 6s": 13, "Au 5d": 4, "the rest": 41}}, "ground_state": {"method": "r²SCAN+rVV10", "program": "our DFT code", "energy_above_hull_meV_per_atom": 38, "magnetic_order": "none"}, "notes_on_the_results": {"notes": ["The highest energy at which Rb 4p holds most of the states is −12.30 eV, and the next band begins 0.85 eV above that.", "The rest of the states lies in shells that aren't named, such as most elements' outer s, or in no orbital, as between the atoms. At the conduction-band bottom it is so large that the named shells are a poor description. Most metals' empty p shells aren't projected on, so their neighbours' counts and shares take in part of that weight.", "The remaining notes are on the crystal's structure and ground state.", "Spin–orbit coupling narrows the gap in r²SCAN+rVV10 little, if at all. In our tests on such compounds of Pb, Bi or Po, that gap was typically 20 to 30% narrower than HSE06's, which may itself be too wide."]}, "run_times": {"this_property": ["Our DFT code, r²SCAN+rVV10 single point with density of states (12 atoms, 5×5×5 k-mesh, 10×10×10 k-mesh for the density of states): 1.9 min on 16 vCPUs (Intel Xeon)."]}}